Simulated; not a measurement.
{"formula": "ZrCoSb", "space_group": "F-43m", "property": "relaxed structure and ground state", "method": {"name": "revPBE", "program": "dft", "in_general": "The crystal is relaxed with density functional theory in a plane-wave PAW code, using revPBE, a GGA functional, with spin. DFT starts from a learned potential's guess (PET-MAD or PET-OMat) where that lies near the starting structure, and from the starting structure too where the guess goes far. A few collinear magnetic orders are tried wherever a moment survives, and the relaxation keeps the starting symmetry unless such an order lowers it. All this is at 0 K, for perfectly ordered crystals, without zero-point energy, spin–orbit coupling, a Hubbard U or long-range dispersion forces."}, "values": {"volume_Å3_per_atom": 19.18, "density_g_per_cm3": 7.85, "formation_energy_eV_per_atom": -0.73, "band_gap_eV": 1.06, "least_direct_gap_eV": 1.73, "magnetic_order": "none"}, "structure": {"cell": {"a": 6.128}, "sites": [["Zr", "4a", 0, 0, 0], ["Co", "4c", 0.25, 0.25, 0.25], ["Sb", "4b", 0.5, 0.5, 0.5]], "relaxed_in": "revPBE", "starting_structure": "a calculated one from the Open Quantum Materials Database", "before_relaxation": {"space_group": "F-43m", "cell": {"a": 6.069}, "sites": [["Zr", "4a", 0, 0, 0], ["Co", "4c", 0.25, 0.25, 0.25], ["Sb", "4b", 0.5, 0.5, 0.5]]}}, "notes_on_the_results": {"notes": ["Relaxed ZrCoSb: space group F-43m, 3 atoms in the primitive cell, 19.18 Å³ per atom, 7.85 g/cm³", "Neighbours: Zr has 4 Co at 2.65 Å and 6 Sb at 3.06 Å. Co has 4 Sb at 2.65 Å and 4 Zr at 2.65 Å. Sb has 4 Co at 2.65 Å and 6 Zr at 3.06 Å.", "Formation energy: −0.730 eV per atom, from hcp Zr (space group P6_3/mmc), ferromagnetic hcp Co (space group P6_3/mmc) and rhombohedral Sb (space group R-3m).", "Magnetism: no moments survive from a start with parallel spins.", "Band gap (revPBE): 1.06 eV, indirect, from L to X. The least direct gap is 1.73 eV, at a point near k = (0.99, 0.12, 0). Here k is in the reciprocal axes of the conventional cell."]}, "run_times": {"this_calculation": ["The learned potential PET-OMat, first guess at the structure, which DFT may not use (3 atoms): 7 s on 4 vCPUs (Intel Xeon).", "revPBE single point, 2 runs (3 atoms): 3 s (6×6×6 k-mesh, spin-polarised) and 4 s (9×9×9 k-mesh) on 4 vCPUs.", "revPBE relaxation (3 atoms, 6×6×6 k-mesh, 4 steps): 3 s on 4 vCPUs (AMD EPYC).", "revPBE single point with band energies, 4 runs (3 atoms, 6×6×6 k-mesh): from 2 s (bands at 19 k-points) to 5 s (bands at 47 k-points) on 4 vCPUs, summing to 14 s.", "Together these used 2.1 vCPU-minutes."]}}